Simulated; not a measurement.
{"formula": "C9H14Cl4", "space_group": "P-1", "property": "effective masses", "method": {"name": "r²SCAN+rVV10 without spin–orbit coupling or phonons, as the bare bands' conductivity masses, averaged over each edge's carriers at 300 K", "program": "The DFT code and BoltzTraP2 26.3.1"}, "notes": ["A carrier's mass is the harmonic mean over directions.", "The distance to the next band is the least at one k-point, among the states within 0.1 eV of the edge.", "A density-of-states mass gives the effective density of states at 300 K, and can lie under the conductivity mass where a band isn't parabolic.", "Values are capped at 50 mₑ. A heavier mass is only rough, and the interpolation's noise can make it far too light.", "Coordinates of k are in the reciprocal axes of the conventional cell.", "The remaining notes are on the crystal's structure and ground state.", "In a crystal of molecules, the gap in r²SCAN+rVV10 was typically 35 to 45% narrower than by G₀W₀ in our tests."], "values": {"electron_mass_mₑ": 5.1, "electron_masses_by_direction_mₑ": {"at 8° from a": 3.6, "at 20° from [011]": 4.1, "at 21° from [01−1]": 15}, "electron_density_of_states_mass_mₑ": 4.2, "effective_density_of_conduction_states_at_300_K_per_cm3": 2.2e+20, "conduction_bottom_at": "Γ", "distance_to_the_next_conduction_band_eV": 0.03, "hole_mass_mₑ": 22, "hole_masses_by_direction_mₑ": {"at 10° from a": 12, "at 10° from c": 30, "at 11° from the normal to the ac plane": "over 50"}, "hole_density_of_states_mass_mₑ": 13, "effective_density_of_valence_states_at_300_K_per_cm3": 1.2e+21, "valence_top_at": "near k = (0.17, 0.12, −0.17)", "distance_to_the_next_valence_band_eV": 0.01}, "structure": {"cell": {"a": 7.272, "b": 8.719, "c": 9.149, "alpha": 88.54, "beta": 77.6, "gamma": 72.06}, "sites": [["C", "2i", 0.0472, 0.3575, 0.1704], ["C", "2i", 0.0773, 0.4826, 0.2694], ["C", "2i", 0.1322, 0.1785, 0.1984], ["C", "2i", 0.294, 0.4827, 0.2464], ["C", "2i", 0.3062, 0.655, 0.2313], ["C", "2i", 0.3587, 0.1112, 0.1736], ["C", "2i", 0.3593, 0.2432, 0.4245], ["C", "2i", 0.4003, 0.3978, 0.3685], ["C", "2i", 0.4337, 0.0967, 0.3175], ["H", "2i", 0.0148, 0.3988, 0.7555], ["H", "2i", 0.02, 0.4664, 0.3874], ["H", "2i", 0.0629, 0.152, 0.3107], ["H", "2i", 0.0851, 0.1116, 0.1218], ["H", "2i", 0.1125, 0.6164, 0.8182], ["H", "2i", 0.1056, 0.3778, 0.0532], ["H", "2i", 0.2005, 0.2641, 0.4659], ["H", "2i", 0.3553, 0.4819, 0.4658], ["H", "2i", 0.3761, 0.4249, 0.1368], ["H", "2i", 0.3987, -0.0033, 0.379], ["H", "2i", 0.4091, -0.0095, 0.1206], ["H", "2i", 0.4289, 0.1839, 0.0955], ["H", "2i", 0.4236, 0.2105, 0.5226], ["H", "2i", 0.4401, 0.6273, 0.6709], ["Cl", "2i", 0.168, 0.7798, 0.3959], ["Cl", "2i", 0.2137, 0.746, 0.0734], ["Cl", "2i", 0.2947, 0.9702, 0.7314], ["Cl", "2i", 0.4419, 0.3435, 0.7978]], "relaxed_in": "r²SCAN+rVV10", "starting_structure": "a measured one from the Crystallography Open Database"}, "ground_state": {"method": "r²SCAN+rVV10", "program": "dft", "energy_above_hull_meV_per_atom": 100, "magnetic_order": "none"}, "notes_on_the_results": {"notes": ["Holes, whose edge lies at a point near k = (0.17, 0.12, −0.17): 11.6 mₑ at 10° from a, 29.7 at 10° from c and 70 at 11° from the normal to the ac plane, with a harmonic mean of 22.3. Their density-of-states mass, with all bands and valleys, is 13.5 mₑ. At the edge's own wavevector, the next band lies 0.12 eV lower. Among the states within 0.1 eV of the edge, that vertical distance falls to about 0.01 eV.", "The remaining notes are on the crystal's structure and ground state.", "Its volume ends 5% smaller than in the measured structure from which it began. The calculation leaves out thermal and zero-point expansion."], "on_the_method": {"known_error": "We have no test on crystals of molecules or on bands as narrow as its electrons' and holes', whose masses depend strongly on the functional, and whose real carriers often hop as small polarons."}}, "run_times": {"this_property": ["r²SCAN+rVV10 single point with band energies, 6 runs (54 atoms, 18 k-points): from 7 s (bands at 1 k-point) to 40 s (bands at 215 k-points) on 16 vCPUs, summing to 2.3 min.", "BoltzTraP2, band interpolation and Boltzmann transport (54 atoms, 7 bands, 254 irreducible k-points): 5 s on 4 vCPUs (Intel Xeon).", "Together these used 37 vCPU-minutes."]}}